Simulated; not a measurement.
{"formula": "CuHfZrS4", "space_group": "Imma", "property": "relaxed structure and formation energy", "method": {"name": "r²SCAN", "program": "dft", "known_error": "On compounds other than oxides and halides in our tests, it missed measured formation enthalpies by 0.06 eV per atom and volumes by 1.6% on average. Its competing phases and elements may have used any of our builds. Put on one zero, their energies agreed within 0.13 meV per atom in nine of ten, but about one magnetic run in fifty ended in another state."}, "notes": ["A learned potential took the relaxation's first steps, and DFT finished it. No distortion of lower symmetry was looked for, except any that an order of spins or orbitals brings, so the crystal may be unstable against one.", "The values with spin–orbit coupling rest on a further run, with no atom moved. All the others leave it out.", "The hull is built from a list of measured and predicted phases of these elements, in the same method. Most of those were relaxed by a learned potential and then loosely by DFT, which in a few left the potential's cell as it was.", "In our tests the cohesive energies of 22 transition metals missed by 0.4 eV per atom on average, and a compound carries its elements' errors in proportion.", "The states at the Fermi level are averaged over about 0.1 eV.", "A label such as S1 counts that element's sites, in the structure's order.", "Our list of phases has no other structure of this formula, so none was compared."], "structure": {"cell": {"a": 7.29, "b": 7.357, "c": 10.378}, "sites": [["Cu", "4e", 0, 0.25, 0.6276], ["Hf", "4a", 0, 0, 0], ["Zr", "4c", 0.25, 0.25, 0.25], ["S", "8h", 0, 0.0013, 0.2458], ["S", "8i", 0.2449, 0.25, 0.0003]], "relaxed_in": "r²SCAN", "before_relaxation": {"source": "a calculated one from the Alexandria database", "space_group": "Imma", "cell": {"a": 7.325, "b": 7.385, "c": 10.418}, "sites": [["Cu", "4e", 0, 0.25, 0.6271], ["Hf", "4a", 0, 0, 0], ["Zr", "4c", 0.25, 0.25, 0.25], ["S", "8h", 0, 0.0013, 0.2456], ["S", "8i", 0.244, 0.25, 0.0002]]}}, "values": {"formation_energy_eV_per_atom": -1.531, "energy_above_hull_meV_per_atom": 15, "cohesive_energy_eV_per_atom": 5.5, "band_gap_eV": 0.0, "states_at_fermi_level_per_eV_per_atom": 0.38, "unenhanced_sommerfeld_coefficient_mJ_per_K2_per_mol_of_atoms": 0.89, "density_g_per_cm3": 5.51, "volume_Å3_per_atom": 19.88, "magnetic_order": "none", "formation_energy_with_spin_orbit_eV_per_atom": -1.529, "band_gap_with_spin_orbit_eV": 0.0, "states_at_fermi_level_with_spin_orbit_per_eV_per_atom": 0.38, "dimensions_of_bonding": 3, "is_polar": false, "nearest_neighbours_Å": {"Cu–S": 2.27, "Hf–S": 2.55, "Zr–S": 2.58}, "neighbours": {"Cu": "4 S (2 at 2.27 and 2 at 2.29 Å) [CuS₄ tetrahedron]", "Hf": "6 S (2 at 2.55 and 4 at 2.56 Å) [HfS₆ octahedron]", "Zr": "6 S (4 at 2.58 and 2 at 2.59 Å) [ZrS₆ octahedron]", "S1": "1 Cu at 2.27 Å, 1 Hf at 2.55 Å and 2 Zr at 2.58 Å", "S2": "1 Cu at 2.29 Å, 2 Hf at 2.56 Å and 1 Zr at 2.59 Å"}, "shortest_distances_of_other_pairs_Å": {"Zr–Zr": 3.64, "Hf–Zr": 3.67, "Hf–Hf": 3.68}, "lowest_mixture_of_other_formulas": [{"formula": "CuZr2S4", "space_group": "Fd-3m", "share_of_atoms": 0.5, "formation_energy_eV_per_atom": -1.546, "structure_is_from": "the Materials Project"}, {"formula": "HfS2", "space_group": "P-3m1", "share_of_atoms": 0.429, "formation_energy_eV_per_atom": -1.804, "structure_is_from": "the Materials Project"}, {"formula": "Cu", "share_of_atoms": 0.071}], "energy_above_that_mixture_meV_per_atom": 15}, "notes_on_the_results": {"notes": ["Through its 4 S, Cu shares corners with 6 Hf and 6 Zr. Through its 6 S, Hf shares edges with 2 Hf and 4 Zr, and corners with 6 Cu. Through its 6 S, Zr shares edges with 4 Hf and 2 Zr, and corners with 6 Cu.", "The formation energy is relative to fcc Cu, hcp Hf, ω-Zr (lower in r²SCAN than its usual form) and orthorhombic S₈.", "No lower state came from starting with parallel or opposed spins."]}, "run_times": {"relaxation_and_ground_state": ["The learned potential PET-MAD, first guess at the structure, which DFT may not use (14 atoms): 10 s on 4 vCPUs (AMD EPYC).", "r²SCAN single point, 3 runs (14 atoms): from 15 s (5×5×5 k-mesh, light settings) to 18 s (48 k-points, spin-polarised) on 4 vCPUs (AMD EPYC), summing to 48 s.", "r²SCAN single point, 9 runs: from 9 s (14 atoms, 5×5×5 k-mesh, spin-polarised, light settings) to 35 s (28 atoms, 64 k-points, spin-polarised, light settings) on 16 vCPUs (AMD EPYC), summing to 2.8 min.", "r²SCAN relaxation (14 atoms, 5×5×5 k-mesh, 5 steps): 11 s on 16 vCPUs (AMD EPYC).", "r²SCAN single point with band energies (14 atoms, 192 k-points, bands at 153 k-points): 20 s on 16 vCPUs (AMD EPYC).", "r²SCAN single point with density of states (14 atoms, 4×4×4 k-mesh, 8×8×8 k-mesh for the density of states): 14 s on 16 vCPUs (AMD EPYC).", "r²SCAN+SOC single point with density of states (14 atoms, 4×4×4 k-mesh, 8×8×8 k-mesh for the density of states): 35 s on 16 vCPUs (AMD EPYC).", "Together these used 71 vCPU-minutes."]}}